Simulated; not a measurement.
{"formula": "Cs3Ag2BiBr8", "space_group": "P-3m1", "property": "Bader charges", "method": {"name": "r²SCAN+rVV10, with Bader's analysis of the density", "program": "our DFT code", "known_error": "In our tests on over 100 crystals, our DFT code's and VASP's mean charges of an element differed by 0.01 e in the median, and by about 0.3 e at most, in perchlorates, where our DFT code's match a calculation with all the electrons."}, "notes": ["Sites are numbered by element in the order of the structure's list, and are given only where an element's atoms differ by 0.05 e or more.", "A Bader charge is not an oxidation state: in a salt it's usually smaller, and in an alloy it also counts how the atoms share the space.", "Our own script averages the atoms' charges, and gives any maximum of the density on a bond between two like atoms of a non-metal or metalloid to those atoms.", "The values leave out spin–orbit coupling.", "The remaining notes are on the crystal's structure and ground state.", "r²SCAN+rVV10 puts Cu's and Ag's filled d levels too high, so such a compound's gap is typically 1 to 2 eV too narrow, and can close.", "With spin–orbit coupling a gap in r²SCAN+rVV10 is usually too narrow, so it needn't be nearer the real one than the gap without."], "structure": {"cell": {"a": 7.694, "c": 10.439}, "sites": [["Cs", "1a", 0, 0, 0], ["Cs", "2d", "1/3", "2/3", 0.3833], ["Ag", "2d", "1/3", "2/3", 0.8229], ["Bi", "1b", 0, 0, 0.5], ["Br", "2d", "1/3", "2/3", 0.0616], ["Br", "6i", 0.1672, 0.8328, 0.6692]], "relaxed_in": "r²SCAN+rVV10", "starting_structure": "a calculated one from the Alexandria database"}, "values": {"mean_charges_e": {"Cs": 0.87, "Ag": 0.49, "Bi": 1.46, "Br": -0.63}, "charges_of_unlike_sites_e": {"Cs1": 0.91, "Cs2": 0.85}, "mean_basin_volumes_Å3": {"Cs": 41.7, "Ag": 25.9, "Bi": 21.6, "Br": 41.9}}, "ground_state": {"method": "r²SCAN+rVV10", "program": "our DFT code", "energy_above_hull_meV_per_atom": 81, "magnetic_order": "none"}, "run_times": {"this_property": ["Our DFT code, r²SCAN+rVV10 single point with Bader charges (14 atoms, 100 k-points): 44 s on 4 vCPUs (Intel Xeon)."]}}